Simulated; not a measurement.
{"formula": "BaSn2O3", "space_group": "C2/c", "property": "point defect", "of": {"defect": "F on O's site", "site": ["O", "4e", 0, 0.6283, 0.25]}, "method": {"name": "r²SCAN supercell at one k-point, searched from several starting structures in PBEsol, relaxed in VASP, given its energies by single points in our DFT code, corrected for its size, and set against HSE06's band edges", "program": "VASP 6.6.1 for the supercells' structures, with our DFT code for their energies, our DFT code for the band edges and the permittivity, and pydefect 0.10.1 for the correction", "known_error": "Twenty donors' levels were 0.15 eV from measured ones on average, but the seven deeper than 0.1 eV were 0.4 off and the worst 1.4; formation energies were 0.5 eV off for Schottky and Frenkel pairs, nearly all in halides, and a like calculation of neutral oxygen vacancies was 0.8 eV off. All those tests but the oxygen vacancies' had VASP's energies for the supercells, and not our DFT code's. The cells weren't relaxed again in our DFT code, which would usually change the energies only slightly. A capture's relaxation and emission peak are more sensitive to that."}, "notes": ["Only the nearest neighbours are listed, so longer bonds may be left out.", "The remaining notes are on the crystal's structure and ground state.", "The gap in r²SCAN is typically 20 to 30% too narrow, by our tests."], "caution": "Some of these results are doubtful; see the notes after them.", "values": {"host_band_gap_eV": 1.73, "stable_charges": [1, -1], "transition_levels": [{"charges": "+1/-1", "above_valence_band_eV": 1.29, "below_conduction_band_eV": 0.43}], "formation_energy_with_fermi_level_at_valence_band_top_eV": {"+1": 0.05, "0": 1.61, "-1": 2.64}, "formation_energy_with_fermi_level_in_mid_gap_eV": 0.91, "growth_for_these_energies": {"favours_the_defect": "most", "chemical_potentials_from_elements_at_0_K_eV": {"F": -4.32, "O": -2.8}, "in_equilibrium_with": ["the phases into which the crystal would decompose, in its place", "elemental Sn", "solid BaSnO₃ from the Materials Project", "solid BaF₂ from the Materials Project", "solid SnO₂ from the Materials Project"]}, "capture_of_a_carrier": {"charge_before": -1, "captures": "hole", "zero_phonon_line_eV": 1.03, "relaxation_energy_eV": 0.76, "mean_phonon_energy_meV": null, "huang_rhys_factor": null, "classical_barrier_to_nonradiative_capture_eV": null, "emission_peak_if_radiative_eV": null, "emission_width_at_300_K_eV": null}}, "structure": {"cell": {"a": 5.69, "b": 10.822, "c": 8.15, "beta": 90.79}, "sites": [["Ba", "4e", 0, 0.0126, 0.25], ["Sn", "8f", 0.0063, 0.3238, 0.5065], ["O", "4e", 0, 0.6283, 0.25], ["O", "8f", 0.1341, 0.1419, 0.5191]], "relaxed_in": "r²SCAN", "starting_structure": "a calculated one from the Open Quantum Materials Database"}, "ground_state": {"method": "r²SCAN", "program": "our DFT code", "energy_above_hull_meV_per_atom": 83, "magnetic_order": "none"}, "notes_on_the_results": {"notes": ["Charges from +1 to −1 were calculated, in a supercell of 48 atoms whose images lie 10.2 Å apart. There, at one mean-value k-point, away from Γ, VASP relaxed 14 defect structures with PBEsol, and then, with r²SCAN, the best at each charge that the defect held. A relaxation stops, often at its first step in the second functional, once it is predicted to gain under 4 meV more in the first or 8 meV in the second, and that gain is counted. One that runs out of steps may have up to 50 meV left. The size correction (after Kumagai and Oba) uses a static permittivity of 11 to 32 by axis. Of three sites it is on the one that is lowest at a charge of +1, by 0.10 and 0.11 eV in PBEsol. Its other charges were started only there, and on another site its levels may differ.", "Aligned by the mean electrostatic potential, HSE06's valence-band top lies 0.21 eV below r²SCAN's, and its conduction-band bottom 0.16 eV above r²SCAN's, whose gap is 1.36 eV with the supercell's settings. These values leave out spin–orbit coupling, which hardly changes the ground state's gap. Unless it is said below, a deep level stays put while those edges move, so its depth changes by that edge's shift.", "The formation energies and levels are from single points in our DFT code with r²SCAN, at the same k-point, on the structures that VASP relaxed: the perfect cell's and the defect's at charges of +1, 0 and −1. The elements' energies are our DFT code's too, as the chemical potentials are. The structures, the spins, the orbitals that decide which states count and the relaxation that follows a capture are VASP's. So are r²SCAN's own gap and band edges above.", "The level (+1/−1) takes more than one electron at once (negative U), and there the charge 0 lies 0.26 eV higher.", "At a charge of +1, it has 2 Sn at 2.24 Å, where O had 2 Sn at 2.05 Å. At a charge of −1, it has 4 Sn at 2.68 to 2.93 Å, 2 Ba at 2.83 Å and 2 O at 3.15 to 3.24 Å, where O had 2 Sn at 2.05 Å, and lies 1.5 Å off the site.", "These energies put the crystal 83 meV per atom above its competing phases of other formulas, so it is taken as level with them, which narrows the chemical potentials' range or fixes them.", "At a charge of −1 the defect can capture a hole from the valence-band top, which frees 1.03 eV. The atoms then rearrange, by 17.0 amu^½ Å in mass-weighted distance, and give 0.76 eV to phonons, so the emission peaks at 0.27 eV. Of that relaxation, 0.23 eV is the correction for the cell's size, mostly for the ions' polarisation beyond it. The motion and its forces are only those within the cell. An atom moves by 1.5 Å or more, so that distance is too long if a like site lies nearer. By the forces that set off that motion, the phonons' mean energy is 25 meV, and so the Huang–Rhys factor is 30. That makes the band 0.32 eV wide at half its height in the cold, and 0.48 eV at 300 K. The two states' parabolas cross 0.02 eV up, which is the classical barrier to capture without light. Any error in HSE06's gap passes into these energies. This capture is at the level (0/−1), 1.03 eV above the valence-band top and 0.70 eV below the conduction-band bottom. That isn't among the levels above, since the state at a charge of 0 misses being stable by 0.26 eV where it comes nearest. In that state, with one unpaired electron and 72% of the atoms' spin on eight Sn, it has 2 Sn at 2.22 to 2.27 Å, where O had 2 Sn at 2.05 Å, and lies 0.3 Å off the site. One pair of parabolas doesn't describe so long a move, so the phonons' energy, the Huang–Rhys factor and the barrier can't be trusted. By these energies so much of what the capture frees goes to phonons that it would hardly give light, so its peak and width are only for information. In our tests in GaN, this method's emission peaks were 0.15 to 0.9 eV too low.", "F₂ and O₂ are taken as no richer than at 1000 K and 1 bar, and all else is at 0 K. No growth is in equilibrium with so unstable a crystal. Its own atoms' chemical potentials are on average 0.08 eV higher than those that are used, and one element's may be many times that, which would shift the formation energies, but not the levels.", "The remaining notes are on the crystal's structure and ground state.", "The crystal's relaxation began in space group P-1 with 12 atoms in the primitive cell, and ended within 0.03 Å of the higher symmetry of space group C2/c."]}, "run_times": {"this_property": ["Our DFT code, r²SCAN single point (12 atoms, 48 k-points): 12 s on 4 vCPUs (AMD EPYC).", "Our DFT code, r²SCAN single point (12 atoms, 168 k-points): 12 s on 16 vCPUs (AMD EPYC).", "Our DFT code, HSE06 single point with band energies (12 atoms, 75 k-points, bands at 6 k-points): 6.8 min on 16 vCPUs (AMD EPYC).", "Our DFT code, r²SCAN single point with band energies (12 atoms, 80 k-points, bands at 4 k-points): 19 s on 4 vCPUs (AMD EPYC).", "Our DFT code, r²SCAN DFPT Γ-point phonons, permittivity and Born charges with their ground state (12 atoms, 75 k-points, further k-points of its own for the field's response): 69 s on 16 vCPUs (AMD EPYC).", "Our DFT code, r²SCAN DFPT Γ-point phonons with their ground state (12 atoms, 252 k-points): 1.8 min on 16 vCPUs (AMD EPYC).", "pydefect, finite-size charge corrections, 13 runs: 2 to 3 s each on 4 vCPUs (AMD EPYC), summing to 27 s.", "Our DFT code, r²SCAN single point, 4 runs (48 atoms, 1 k-point): from 19 s to 41 s (charged cell) on 4 vCPUs (Intel Xeon), summing to 2.1 min.", "Its runs, timed or not, include those on the perfect crystal, and any on an element, but not those behind its hull of competing phases."]}}